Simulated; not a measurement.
{"formula": "Tl12PoS5", "space_group": "C2/m", "property": "electric field gradients and quadrupole couplings", "method": {"name": "r²SCAN+rVV10", "program": "dft", "known_error": "In our tests on 74 crystals, 83 quadrupole couplings of various elements lay typically 10% from the measured ones, and within 25% four times in five, though small ones can be far off."}, "notes": ["Spin–orbit coupling is left out, which can move the gradients at and beside Tl and Po. In our tests it moved some heavy elements' by next to nothing, and Bi's in Bi₂Se₃ by over half.", "The remaining notes are on the crystal's structure and ground state.", "Nearly all the compounds of Po from which the hull is built are copies of like elements' compounds, so a missing competing phase is likelier than usual."], "caution": "Some of these results are doubtful; see the notes after them.", "values": {"sites": null}, "structure": {"cell": {"a": 7.271, "b": 12.611, "c": 12.489, "beta": 101.13}, "sites": [["Tl", "4i", 0.1215, 0, 0.3617], ["Tl", "4i", 0.3227, 0, 0.8551], ["Tl", "8j", 0.1227, 0.333, 0.3692], ["Tl", "8j", 0.233, 0.1856, 0.1443], ["Po", "2a", 0, 0, 0], ["S", "2d", 0, 0.5, 0.5], ["S", "4g", 0, 0.3342, 0], ["S", "4h", 0, 0.1628, 0.5]], "relaxed_in": "r²SCAN+rVV10", "starting_structure": "a guess, made by putting other elements into another crystal's structure, with its cell estimated from like compounds, by learned potentials and a fit to DFT's volumes"}, "ground_state": {"method": "r²SCAN+rVV10", "program": "dft", "energy_above_hull_meV_per_atom": 34, "magnetic_order": "none"}, "notes_on_the_results": {"notes": ["The gradients are for atoms at rest. Vzz is the tensor's principal value of largest size, in 10²¹ V/m², and η its asymmetry. C_Q is the size of eQVzz/h, for ³³S, which has spin 3/2 and Q = −69.4 mb (Stone, IAEA, INDC(NDS)-0833, 2021). A site's number counts its element's sites in the structure's order. None is given as a value, since a gradient at S didn't settle.", "At S1, Vzz = −2.55 at 57° to its shortest bond (to Tl) and η = 0.50, so ³³S has C_Q = 4.29 MHz and its NQR line at 2.23 MHz.", "The gradient at S2 didn't settle, since its Vzz of about +0.09 changes by 0.06 on a coarser mesh of k-points.", "At S3, Vzz = −2.53 at 58° to its shortest bond (to Tl) and η = 0.26, so ³³S has C_Q = 4.24 MHz and its NQR line at 2.15 MHz.", "By Löwdin's projections, S1's p orbital along the axis of Vzz holds 1.56 electrons, and the two across it 1.51 each on average; S3's p orbital along the axis of Vzz holds 1.56 electrons, and the two across it 1.52 each on average. These counts move charge from anions to cations, so they compare only between sites with like neighbours, and to about 0.03 electron. In our tests an imbalance of under 0.2 electron followed the gradient poorly.", "Vzz at other sites: Tl1 −8.99, Tl2 −11.2, Tl3 −7.27, Tl4 −11.0, Po +1.94.", "At another element's site that isn't called unsure, a coarser mesh of k-points may change the gradient by up to a quarter, or by 0.04 × 10²¹ V/m² where it is small."]}, "run_times": {"this_property": ["r²SCAN+rVV10 single point with electric field gradients, 2 runs (18 atoms): 46 s (405 k-points) and 47 s (196 k-points) on 16 vCPUs (Intel Xeon).", "r²SCAN+rVV10 single point (18 atoms, 196 k-points): 60 s on 16 vCPUs (Intel Xeon).", "Together these used 41 vCPU-minutes."]}}